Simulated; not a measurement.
{"title": "Diffusion of Y through Os, by vacancies", "series": ["Guests in Os, on the host's site", "Y in elemental metals, on the host's site"], "method": "Plane-wave PAW DFT in our DFT code, in a neutral periodic cell of the ideal crystal, of fixed size, at 0 K, with no zero-point energy or spin–orbit coupling. The learned potential PET-OMat-S 1.0 proposed starting structures, and gives none of the values. r²SCAN relaxed them with quicker settings: a 3×3×2 k-mesh, a smearing of 0.2 eV, coarser grids, larger cores for a host's late metals, and plane waves that fade out around 390 eV. r²SCAN's energies are single points at those structures, on a 6×6×5 mesh (interpolated from a coarser one) with that cutoff at 570 eV and a search for lower electronic and magnetic states, and are extrapolated from a smearing of 0.1 eV to none. PBEsol, RPBE and optB86b-vdW gave single points on the coarse mesh, with spin only where r²SCAN has moments and with those structures stretched to each one's own lattice, and take r²SCAN's correction for the mesh.", "search": "The potential found 7 forms and tried 34 paths between them. r²SCAN then made 8 relaxations, screened the saddles that could matter by single points, and made 5 climbing-image elastic bands, from bent starts. No saddle's vibrations were calculated. The search allows one vacancy, within 4.9 Å of the guest, and at most one host atom on a wrong site, so it leaves out clusters of vacancies. This is diffusion through the perfect lattice, while in a real film grain boundaries are often much faster.", "definitions": "The migration barrier is the highest saddle of the lowest path found on which the guest can travel without end, over the defect's lowest form. The pair has to travel as a whole, so the vacancy must also get round the guest, or leave it and come back. A binding energy is positive where the two attract. The activation energies are the highest saddle over the lone guest on its site, with and without the cost of making the vacancy, and hold at low temperature while few guests are paired. But where a vacancy costs less than the binding energy, most guests on these sites are paired in equilibrium, so the one with equilibrium vacancies counts from the pair, and equals the migration barrier. Clusters aren't allowed for. A guest that prefers another sort of site has to pay that difference too. A removed host atom joins the host. A relaxation volume is by how much the defect would swell the crystal at a fixed shape (which the bulk modulus also assumes), and directions are on the conventional cell's three axes.", "known_errors": "Against measurements, the main method's activation energies were 7% off on average (0.23 eV, and at worst 32% too low, for Pt in Pt) for self-diffusion in 9 metals, and 6% off on average (0.22 eV, and at worst 17% too high, for Al in Zr) for 14 solutes in Ni, W, Ti and Zr. Differences between guests in one host were off by 0.28 eV, which is 74% of their mean size, and 10 of the 11 over 0.3 eV had the right sign. That misses our mark for the differences. The barrier wasn't checked apart from the other terms. In tests, a final mesh 1.6 times as dense moved 9 barriers by 0.01 eV on average (0.4% of their size, and 0.03 eV at most), and 21 vacancies' formation energies by 0.03 eV on average (1.4% of their size, and 0.13 eV at most). Cells of twice the size moved 14 barriers by 0.09 eV on average (3.0% of their size, and 0.39 eV at most), and 12 vacancies' formation energies by 0.07 eV on average (2.3% of their size, and 0.29 eV at most). VASP in our DFT code's place moved 7 barriers by 0.01 eV on average (0.3% of their size, and 0.02 eV at most), and 4 vacancies' formation energies by 0.01 eV on average (0.3% of their size, and 0.02 eV at most). The search can miss a lower path or form. Of 53 routes that a test searched again, twice as hard and with other potentials, 4 ended with a saddle or a resting form over 0.1 eV lower, and 2 with one that much higher, by up to 23% of the barrier. Binding energies are less sure in proportion. The denser mesh moved 7 of them by 0.03 eV on average (9% of their size, and 0.06 eV at most), and the larger cells moved 10 by 0.04 eV (10%, and 0.14 eV at most).", "host": {"name": "Os", "structure": "hexagonal close-packed", "space_group": "P6_3/mmc (194)", "r²SCAN lattice constants, Å": [2.738, 2.738, 4.318], "r²SCAN bulk modulus, GPa": 427, "supercell": "96 sites, at least 10.95 Å from their images"}, "values": {"migration barrier, eV": {"r²SCAN": 3.1, "PBEsol": 3.14, "RPBE": 2.88, "optB86b-vdW": 2.97}, "vacancy's formation energy, eV": {"r²SCAN": 3.27, "PBEsol": 3.48, "RPBE": 3.08, "optB86b-vdW": 3.31}, "activation energy with equilibrium vacancies, eV": {"r²SCAN": 5.39, "PBEsol": 5.66, "RPBE": 5.04, "optB86b-vdW": 5.38}, "binding energy of the lowest pair, eV": {"r²SCAN": 0.98, "PBEsol": 0.96, "RPBE": 0.92, "optB86b-vdW": 0.9}, "activation energy at a fixed concentration of vacancies, eV": {"r²SCAN": 2.12, "PBEsol": 2.18, "RPBE": 1.97, "optB86b-vdW": 2.08}, "r²SCAN binding energy of a pair 4.74 Å apart, partly with the quicker settings, eV": 0.0, "the path's highest hop that moves the guest": {"in which": "the guest moves 2.04 Å", "its top over the lowest pair, eV": {"r²SCAN": 0.82, "PBEsol": 0.81, "RPBE": 0.78, "optB86b-vdW": 0.84}}, "directions": "That barrier is for travel within the (0 0 1) plane or any equivalent. A vacancy that goes further than 4.9 Å from the guest wasn't tried, and might open more directions at that barrier.", "migration barrier in all three dimensions (an upper bound), eV": {"r²SCAN": 3.27, "PBEsol": 3.32, "RPBE": 3.05, "optB86b-vdW": 3.13}, "agreement": "r²SCAN, PBEsol, RPBE and optB86b-vdW put the migration barrier from 2.88 to 3.14 eV, a spread of 8% of r²SCAN's value."}, "rates": {"about": "Each is log₁₀ of a rate in s⁻¹, as ν exp(−E/kT) with that functional's energy. ν is 3.3 THz, the frequency in a sine-shaped well of the limiting hop's r²SCAN height, length and mass. That leaves out the entropy and the number of equivalent hops, which can add two or more decades, and an error of 0.1 eV is 0.75 decades at 400 °C.", "one pair's passages over the highest saddle": {"100 °C": {"r²SCAN": -29.3, "PBEsol": -29.9, "RPBE": -26.4, "optB86b-vdW": -27.6}, "400 °C": {"r²SCAN": -10.7, "PBEsol": -11.0, "RPBE": -9.1, "optB86b-vdW": -9.7}, "800 °C": {"r²SCAN": -2.0, "PBEsol": -2.2, "RPBE": -1.0, "optB86b-vdW": -1.4}}, "one guest atom's, with equilibrium vacancies": {"100 °C": {"r²SCAN": -60.3, "PBEsol": -63.9, "RPBE": -55.6, "optB86b-vdW": -60.2}, "400 °C": {"r²SCAN": -27.8, "PBEsol": -29.8, "RPBE": -25.2, "optB86b-vdW": -27.8}, "800 °C": {"r²SCAN": -12.8, "PBEsol": -14.1, "RPBE": -11.2, "optB86b-vdW": -12.8}}}, "the lowest form, in r²SCAN": {"form": "The guest is on a site of Os, 0.41 Å from its centre. Empty site: Os (2.3 Å from the guest).", "guest's nearest atoms' distances, Å": {"Os": [2.68, 2.68, 2.7, 2.7, 2.84, 2.84, 2.9, 3.0, 3.0, 3.03, 3.03]}, "guest's Bader charge, e": 1.55, "guest's Bader volume, Å³": 12.0, "guest's moment, μB": 0.0, "relaxation volume, Å³": 4.5, "atoms around the guest (x y z from it, Å)": "Os -1.70 -0.68 1.95; Os -0.26 1.81 1.95; Os 1.24 -2.36 -0.39; Os 2.67 0.11 -0.39; Os -1.60 -2.32 -0.33; Os 1.21 2.55 -0.33; Os 1.20 -0.70 -2.54; Os -1.59 2.52 -0.33; Os -2.98 0.12 -0.33; Os -1.57 -0.68 -2.51; Os -0.20 1.70 -2.51"}, "the highest saddle, in r²SCAN": {"on a hop in which": "an atom of Os moves 2.61 Å", "that atom's nearest atoms' distances, Å": {"Os": [2.43, 2.46, 2.47, 2.55, 2.83, 2.83, 2.87, 2.87]}, "guest's nearest atoms' distances, Å": {"Os": [2.7, 2.7, 2.72, 2.74, 2.79, 2.79, 2.92, 2.92, 2.96, 2.96, 3.04, 3.36]}, "guest's Bader charge, e": 1.53, "guest's Bader volume, Å³": 11.8, "guest's moment, μB": 0.0, "relaxation volume, Å³": 7.8, "atoms around the guest (x y z from it, Å)": "Os 1.07 -0.90 2.30; Os 1.07 -0.90 -2.30; Os 1.08 2.50 0.00; Os 1.04 -2.54 0.00; Os -0.36 1.62 2.24; Os -0.36 1.62 -2.24; Os -1.72 -0.81 2.22; Os -1.72 -0.81 -2.22; Os -1.74 2.39 0.00; Os -1.72 -2.41 0.00; Os -3.04 -0.02 0.00; Os 3.19 1.06 0.00"}, "path": {"about": "Energies here are r²SCAN's with the quicker settings, over form A, which is the lowest with the final ones. These hops can be repeated without end, and each round advances the guest by 2.37 Å along [1 -1 0] on average.", "forms": {"A": {"energy, eV": 0.0, "form": "The guest is on a site of Os, 0.41 Å from its centre. Empty site: Os (2.3 Å from the guest)."}, "B": {"energy, eV": 0.2, "form": "The guest is on a site of Os, 0.35 Å from its centre. Empty site: Os (2.4 Å from the guest)."}, "C": {"energy, eV": 0.98, "form": "The guest is on a site of Os, 0.02 Å from its centre. Empty site: Os (4.7 Å from the guest)."}, "D": {"energy, eV": 1.0, "form": "The guest is on a site of Os, 0.01 Å from its centre. Empty site: Os (4.7 Å from the guest)."}}, "hops": [{"from": "B", "to": "C", "in which": "an atom of Os moves 2.61 Å", "top, eV": 3.18}, {"from": "C", "to": "B", "in which": "an atom of Os moves 2.61 Å", "top, eV": 3.18}, {"from": "B", "to": "D", "in which": "an atom of Os moves 2.63 Å", "top, eV": 3.14}, {"from": "D", "to": "B", "in which": "an atom of Os moves 2.63 Å", "top, eV": 3.14}, {"from": "B", "to": "B", "in which": "the guest moves 2.04 Å", "top, eV": 0.89}]}, "run_times": ["r²SCAN relaxation of the perfect supercell, in our DFT code (96 atoms): 90 s on 16 vCPUs (AMD EPYC).", "r²SCAN single points at the full cutoff, on the fine mesh with a search for lower electronic states, and on the coarse mesh, in our DFT code, 2 runs (95 to 96 atoms): 1,422 to 1,762 s each on 16 vCPUs (AMD EPYC).", "single points in PBEsol, RPBE, optB86b-vdW, in our DFT code, 2 runs (95 to 96 atoms): 238 to 382 s each on 8 vCPUs (AMD EPYC).", "relaxations of a reference crystal or molecule in each functional, in our DFT code, 4 runs (2 atoms): 12 to 21 s each on 8 vCPUs (AMD EPYC, Intel Xeon).", "a search for forms and paths with the learned potential PET-OMat-S 1.0, which only proposes structures (95 atoms): 161 s on 8 vCPUs (AMD EPYC).", "a stretch of the search for the lowest path, which is many r²SCAN relaxations and elastic bands, in our DFT code (95 atoms): 170 s on one H100.", "r²SCAN single points at the full cutoff, on the fine mesh with a search for lower electronic states, and on the coarse mesh, in our DFT code, 6 runs (95 to 96 atoms): 39 to 59 s each on one H100.", "single points in PBEsol, RPBE, optB86b-vdW, in our DFT code, 2 runs (95 to 96 atoms): 13 to 50 s each on one H100.", "a search for single sites' forms with the learned potential PET-OMat-S 1.0, which only proposes structures, 2 runs (95 to 96 atoms): 45 to 122 s each on 4 vCPUs (AMD EPYC).", "r²SCAN relaxations of one site, in our DFT code, 2 runs (95 to 96 atoms): 135 to 145 s each on 8 vCPUs (AMD EPYC, AMD EPYC 9755)."]}